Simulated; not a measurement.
{"formula": "BiCu7O12", "space_group": "Im-3", "property": "relaxed structure and formation energy", "method": {"name": "r²SCAN", "program": "dft", "known_error": "On oxides and halides in our tests, it missed measured formation enthalpies by 0.07 eV per atom and volumes by 1% on average. Its competing phases and elements may have used one too. Put on one zero, their energies agreed within 0.13 meV per atom in nine of ten, but about one magnetic run in fifty ended in another state."}, "notes": ["A learned potential took the relaxation's first steps, and DFT finished it. No distortion of lower symmetry was looked for, except any that an order of spins or orbitals brings, so the crystal may be unstable against one.", "The values with spin–orbit coupling rest on a further run, with no atom moved and the spins started along c. All the others leave it out. In our tests on four compounds of Pb, formation energies lay 0.12 eV per atom below measured enthalpies on average without the coupling, and 0.03 below with it.", "The hull is built from a list of measured and predicted phases of these elements, in the same method. Most of those were relaxed by a learned potential and then loosely by DFT, which in a few left the potential's cell as it was.", "In our tests the cohesive energies of 22 transition metals missed by 0.4 eV per atom on average, and a compound carries its elements' errors in proportion.", "Without spin–orbit coupling, which lowers free atoms of Tl, Pb, Bi and Po, the cohesive energy is too high.", "A label such as Cu1 counts that element's sites, in the structure's order.", "The formation energy is relative to rhombohedral Bi, fcc Cu and O₂ molecules.", "Our list of phases has no other structure of this formula, so none was compared.", "r²SCAN binds monovalent Cu in oxides too weakly against divalent Cu and the metal, by about 0.1 eV for each Cu atom in our test against measurement. So it makes Cu₂O unstable against CuO and Cu, though the real one is stable.", "Its gap is called direct or indirect in the zone of the magnetic cell, which is twice as large as the crystal's primitive cell and folds its bands.", "r²SCAN can choose the wrong magnetic order, or give one to a crystal that really has none."], "caution": "Some of these results are doubtful; see the notes after them.", "values": {"formation_energy_eV_per_atom": -0.69, "energy_above_hull_meV_per_atom": 29, "cohesive_energy_eV_per_atom": 3.87, "band_gap_eV": 0.43, "gap_is_direct": false, "least_direct_gap_eV": 0.6, "density_g_per_cm3": 7.3, "volume_Å3_per_atom": 9.61, "magnetic_order": "antiferromagnetic", "kind_of_order_is_decided_in_this_method": true, "net_moment_μB_per_formula_unit": 0.0, "formation_energy_with_spin_orbit_eV_per_atom": -0.665, "band_gap_with_spin_orbit_eV": 0.42, "dimensions_of_bonding": 3, "is_polar": false, "nearest_neighbours_Å": {"Cu–O": 1.85, "Bi–O": 2.59}, "neighbours": {"Bi": "12 O at 2.59 Å [BiO₁₂ icosahedron]", "Cu1": "4 O at 1.85 Å [CuO₄ square, angles 85 to 95°]", "Cu2": "6 O at 1.96 Å [CuO₆ octahedron]", "O": "3 Cu (1 at 1.85 and 2 at 1.96 Å) and 1 Bi at 2.59 Å"}, "shortest_distances_of_other_pairs_Å": {"Bi–Cu": 3.15, "Cu–Cu": 3.15}, "lowest_mixture_of_other_formulas": [{"formula": "Cu3O4", "space_group": "P2_1/c", "share_of_atoms": 0.583, "formation_energy_eV_per_atom": -0.668, "structure_is_by_analogy": true}, {"formula": "BiCu2O4", "space_group": "I4_1/a", "share_of_atoms": 0.35, "formation_energy_eV_per_atom": -0.937, "structure_is_from": "our own calculations"}, {"formula": "O2", "space_group": "C2/m", "share_of_atoms": 0.067, "formation_energy_eV_per_atom": -0.028, "structure_is_from": "the Materials Project"}], "energy_above_that_mixture_meV_per_atom": 29}, "structure": {"cell": {"a": 7.272}, "sites": [["Bi", "2a", 0, 0, 0], ["Cu", "6b", 0, 0.5, 0.5], ["Cu", "8c", 0.25, 0.25, 0.25], ["O", "24g", 0, 0.1716, 0.3122]], "relaxed_in": "r²SCAN", "before_relaxation": {"source": "a calculated one from the Alexandria database", "space_group": "Im-3", "cell": {"a": 7.361}, "sites": [["Bi", "2a", 0, 0, 0], ["Cu", "6b", 0, 0.5, 0.5], ["Cu", "8c", 0.25, 0.25, 0.25], ["O", "24g", 0, 0.1718, 0.3109]]}}, "notes_on_the_results": {"notes": ["The relaxed crystal is itself among the listed phases, one from Alexandria.", "Its band edges weren't searched for again with spin–orbit coupling, so its gap with that may be too wide. Spin–orbit coupling changes the gap little, and narrows the direct gaps little on average, so the bands are taken not to be inverted by it.", "Without a U, the gap in r²SCAN of a compound with moments on an open d shell can be several times too narrow."]}, "run_times": {"relaxation_and_ground_state": ["The learned potential PET-MAD, first guess at the structure, which DFT may not use (20 atoms): 14 s on 4 vCPUs (AMD EPYC).", "r²SCAN single point, 8 runs (20 atoms): from 7 s (108 k-points, light settings) to 27 s (5×5×5 k-mesh, spin-polarised, light settings) on 4 vCPUs (AMD EPYC), summing to 2.2 min.", "r²SCAN single point, 6 runs (spin-polarised): from 7 s (20 atoms, 5×5×5 k-mesh, light settings) to 53 s (40 atoms, 54 k-points, light settings) on 16 vCPUs (AMD EPYC), summing to 2.1 min.", "r²SCAN relaxation, 4 runs (5 steps): from 8 s (20 atoms, 6×6×6 k-mesh) to 24 s (40 atoms, 54 k-points, spin-polarised) on 16 vCPUs, summing to 63 s.", "r²SCAN single point with band energies, 4 runs (40 atoms, spin-polarised): from 20 s (32 k-points, bands at 12 k-points) to 40 s (5×5×5 k-mesh, bands at 37 k-points) on 16 vCPUs (AMD EPYC), summing to 1.9 min.", "r²SCAN+SOC single point with band energies (40 atoms, 32 k-points, bands at 12 k-points): 10 min on 16 vCPUs (AMD EPYC).", "Together these used 4.2 vCPU-hours."]}}